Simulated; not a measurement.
{"formula": "U2O(PO4)2", "space_group": "Cmce", "property": "phonon spectrum", "method": {"name": "harmonic phonons by finite displacements in r²SCAN+U", "program": "The DFT code for the forces and phonopy 4.13 for the interpolation, with our own scripts for the force constants and sums", "known_error": "In our tests of r²SCAN on magnetic insulators, mostly with a U, the highest optical frequency at Γ, without any longitudinal shift, was typically 1% from the measured one and at worst 35% (17 crystals), and the entropy, which lacks the spins' part, up to 22% too low (4)."}, "notes": ["The force constants are from frozen waves at 6 distinct wavevectors, on a superlattice that is at least 11 Å across.", "The LO–TO splitting is from Born charges and ε∞ found by perturbation theory with PBEsol+U, on the crystal as relaxed in PBEsol+U, with a U of 4 eV on uranium, so the longitudinal modes and the highest frequency are less sure than the rest.", "The sums over the modes are given whether or not the crystal survives to each temperature, and leave out anharmonicity, thermal expansion and the spins' part.", "An instability between the calculated wavevectors could be missed, as could a weak one to a uniform strain.", "The Debye temperature is that of a Debye spectrum with the same mean frequency, and can lie far from the usual one, which rests on the sound waves.", "The dispersion's lines are in the reciprocal axes of the conventional cell, and run from Γ up to the wave that doubles the primitive cell. A point with * is interpolated, which is least sure for the lowest branches, and can make a real mode imaginary. At ζ = 0 the longitudinal modes have their shift for that direction.", "Wavevectors q are in the reciprocal axes of the conventional cell. After ≡ comes the shortest equivalent one.", "The vibrations are calculated without spin–orbit coupling, which can shift them with such heavy atoms.", "The remaining notes are on the crystal's structure and ground state.", "The ground state's moments on uranium are the spins alone, without the orbital moments that spin–orbit coupling brings. The real moments on uranium, and their order, may be quite different, or they may vanish.", "In our tests on UO₂, CeO₂ and CeF₃, the gap in r²SCAN+U was about 1 to 3 eV too narrow (against the measured gaps in Chen and Kaltsoyannis, J. Phys. Chem. C 126, 11426, 2022; Lukens et al., Chemical Science, 2023; and Itoh et al., Journal of Luminescence, 2009).", "With spin–orbit coupling a gap in r²SCAN+U is usually too narrow, so it needn't be nearer the real one than the gap without.", "r²SCAN+U can choose the wrong magnetic order, or give one to a crystal that really has none."], "structure": {"cell": {"a": 7.117, "b": 9.054, "c": 12.75}, "sites": [["U", "8f", 0, 0.2082, 0.0698], ["P", "8f", 0, 0.1092, 0.3575], ["O", "4a", 0, 0, 0], ["O", "8f", 0, 0.0576, 0.6231], ["O", "8f", 0, 0.1407, 0.2412], ["O", "16g", 0.1689, 0.1827, 0.4147]], "relaxed_in": "r²SCAN+U (U = 1 eV on uranium)", "starting_structure": "a calculated one from the Materials Project"}, "values": {"has_imaginary_modes": false, "highest_frequency_cm-1": 1245, "optical_frequencies_at_gamma_cm-1": [27, 48, 49, 64, 64, 73, 97, 109, 115, 120, 122, 131, 131, 144, 145, 147, 152, 156, 164, 167, 167, 178, 187, 189, 196, 206, 208, 210, 211, 226, 230, 231, 236, 245, 265, 267, 283, 350, 366, 367, 374, 416, 417, 422, 425, 522, 524, 540, 543, 544, 553, 562, 565, 582, 582, 606, 615, 655, 700, 909, 914, 950, 951, 968, 976, 982, 984, 1012, 1012, 1020, 1025, 1082, 1086, 1118, 1245], "frequencies_at_zone_boundary_cm-1": {"q = (0, 0, 1/2)": [22, 22, 32, 32, 52, 52, 70, 70, 77, 77, 109, 109, 120, 120, 132, 132, 137, 137, 148, 148, 165, 165, 173, 173, 185, 185, 188, 188, 204, 204, 213, 213, 229, 229, 238, 238, 266, 266, 299, 299, 356, 356, 372, 372, 417, 417, 424, 424, 523, 523, 542, 542, 547, 547, 564, 564, 583, 583, 611, 611, 704, 704, 912, 912, 950, 950, 974, 974, 984, 984, 1012, 1012, 1023, 1023, 1084, 1084, 1244, 1244], "q = (1, 0, 0) ≡ (0, 1, 0)": [46, 56, 62, 66, 68, 81, 82, 87, 96, 112, 117, 119, 123, 142, 143, 144, 146, 151, 151, 160, 160, 162, 173, 174, 184, 186, 191, 197, 204, 204, 208, 209, 223, 225, 228, 230, 235, 254, 256, 260, 344, 350, 359, 373, 419, 424, 427, 440, 520, 529, 542, 546, 552, 553, 566, 573, 597, 615, 623, 625, 632, 639, 910, 916, 955, 957, 987, 989, 993, 996, 1017, 1031, 1031, 1071, 1108, 1119, 1144, 1167], "q = (1/2, 1/2, 1/2)": [53, 53, 78, 78, 83, 83, 92, 92, 103, 103, 122, 122, 127, 127, 141, 141, 146, 146, 148, 148, 157, 157, 170, 170, 175, 175, 190, 190, 210, 210, 211, 211, 230, 230, 240, 240, 260, 260, 284, 284, 354, 354, 368, 368, 422, 422, 429, 429, 532, 532, 535, 535, 553, 553, 566, 566, 594, 594, 615, 615, 655, 655, 936, 936, 952, 952, 982, 982, 987, 987, 1022, 1022, 1045, 1045, 1128, 1128, 1142, 1142], "q = (1, 0, 1/2) ≡ (0, 1, 1/2)": [55, 55, 66, 66, 84, 84, 88, 88, 97, 97, 117, 117, 133, 133, 133, 133, 150, 150, 152, 152, 171, 171, 180, 180, 184, 184, 186, 186, 204, 204, 216, 216, 218, 218, 228, 228, 247, 247, 258, 258, 346, 346, 367, 367, 420, 420, 435, 435, 523, 523, 548, 548, 549, 549, 569, 569, 604, 604, 629, 629, 633, 633, 913, 913, 956, 956, 988, 988, 994, 994, 1018, 1018, 1057, 1057, 1109, 1109, 1160, 1160], "q = (1/2, 1/2, 0)": [61, 61, 67, 67, 87, 87, 91, 91, 101, 101, 117, 117, 132, 132, 140, 140, 142, 142, 156, 156, 159, 159, 162, 162, 180, 180, 195, 195, 209, 209, 213, 213, 231, 231, 236, 236, 257, 257, 286, 286, 354, 354, 368, 368, 422, 422, 429, 429, 531, 531, 536, 536, 552, 552, 567, 567, 594, 594, 616, 616, 655, 655, 936, 936, 953, 953, 982, 982, 987, 987, 1019, 1019, 1058, 1058, 1110, 1110, 1151, 1151]}, "dispersion_cm-1": {"(ζ, 0, 0)": {"ζ = 0": [0, 0, 0, 27, 48, 49, 64, 64, 73, 97, 109, 115, 120, 122, 131, 131, 144, 145, 147, 152, 156, 167, 167, 174, 178, 189, 196, 206, 208, 210, 211, 216, 226, 230, 231, 236, 245, 265, 283, 326, 350, 366, 369, 374, 416, 417, 422, 425, 524, 532, 540, 543, 544, 553, 562, 565, 582, 582, 606, 615, 655, 700, 914, 950, 951, 968, 976, 982, 984, 1012, 1012, 1020, 1025, 1027, 1082, 1086, 1118, 1245], "ζ = 1/2*": [47, 61, 79, 79, 87, 89, 95, 99, 101, 104, 110, 113, 128, 134, 137, 140, 143, 146, 149, 150, 154, 164, 166, 170, 170, 195, 199, 204, 205, 212, 215, 217, 220, 228, 238, 244, 251, 259, 278, 294, 351, 355, 365, 371, 417, 421, 421, 431, 528, 529, 532, 539, 553, 554, 569, 570, 587, 597, 619, 620, 642, 647, 935, 936, 949, 980, 983, 985, 995, 1002, 1009, 1017, 1026, 1056, 1095, 1122, 1128, 1169], "ζ = 1": [46, 56, 62, 66, 68, 81, 82, 87, 96, 112, 117, 119, 123, 142, 143, 144, 146, 151, 151, 160, 160, 162, 173, 174, 184, 186, 191, 197, 204, 204, 208, 209, 223, 225, 228, 230, 235, 254, 256, 260, 344, 350, 359, 373, 419, 424, 427, 440, 520, 529, 542, 546, 552, 553, 566, 573, 597, 615, 623, 625, 632, 639, 910, 916, 955, 957, 987, 989, 993, 996, 1017, 1031, 1031, 1071, 1108, 1119, 1144, 1167]}, "(0, ζ, 0)": {"ζ = 0": [0, 0, 0, 27, 48, 49, 64, 64, 73, 97, 109, 115, 120, 122, 131, 131, 144, 145, 147, 152, 158, 164, 167, 167, 178, 187, 189, 197, 206, 208, 211, 226, 230, 231, 235, 245, 265, 267, 268, 283, 350, 366, 367, 374, 416, 422, 425, 430, 522, 524, 540, 543, 544, 553, 562, 565, 582, 606, 615, 624, 655, 739, 909, 914, 950, 951, 968, 982, 984, 996, 1012, 1012, 1025, 1082, 1086, 1118, 1141, 1245], "ζ = 1/2*": [23, 35, 50, 70, 71, 74, 74, 92, 92, 98, 114, 117, 121, 122, 123, 130, 133, 148, 148, 156, 160, 160, 163, 177, 183, 189, 189, 190, 194, 194, 217, 224, 226, 228, 231, 247, 253, 261, 264, 268, 347, 358, 362, 374, 421, 421, 435, 435, 521, 527, 540, 546, 548, 549, 561, 571, 589, 606, 617, 624, 655, 679, 910, 915, 952, 954, 979, 986, 989, 998, 1018, 1027, 1028, 1077, 1103, 1112, 1143, 1202], "ζ = 1": [46, 56, 62, 66, 68, 81, 82, 87, 96, 112, 117, 119, 123, 142, 143, 144, 146, 151, 151, 160, 160, 162, 173, 174, 184, 186, 191, 197, 204, 204, 208, 209, 223, 225, 228, 230, 235, 254, 256, 260, 344, 350, 359, 373, 419, 424, 427, 440, 520, 529, 542, 546, 552, 553, 566, 573, 597, 615, 623, 625, 632, 639, 910, 916, 955, 957, 987, 989, 993, 996, 1017, 1031, 1031, 1071, 1108, 1119, 1144, 1167]}, "(0, 0, ζ)": {"ζ = 0": [0, 0, 0, 27, 48, 49, 64, 64, 73, 97, 109, 115, 120, 122, 131, 131, 144, 145, 147, 152, 156, 164, 167, 167, 178, 187, 189, 196, 206, 210, 211, 214, 226, 231, 236, 245, 265, 267, 283, 308, 350, 366, 367, 374, 416, 417, 422, 425, 522, 524, 540, 543, 544, 553, 562, 565, 582, 584, 606, 615, 700, 706, 909, 914, 950, 951, 972, 976, 982, 984, 1012, 1012, 1020, 1026, 1082, 1086, 1241, 1245], "ζ = 1/4*": [12, 17, 26, 41, 44, 49, 59, 67, 72, 103, 104, 111, 117, 121, 132, 133, 133, 143, 150, 154, 158, 167, 168, 172, 177, 187, 189, 193, 207, 208, 209, 215, 227, 231, 235, 243, 265, 267, 289, 306, 351, 361, 370, 373, 416, 417, 423, 425, 523, 524, 541, 543, 544, 551, 563, 565, 583, 584, 608, 614, 701, 705, 910, 913, 950, 951, 972, 975, 983, 984, 1012, 1012, 1020, 1025, 1082, 1086, 1242, 1245], "ζ = 1/2": [22, 22, 32, 32, 52, 52, 70, 70, 77, 77, 109, 109, 120, 120, 132, 132, 137, 137, 148, 148, 165, 165, 173, 173, 185, 185, 188, 188, 204, 204, 213, 213, 229, 229, 238, 238, 266, 266, 299, 299, 356, 356, 372, 372, 417, 417, 424, 424, 523, 523, 542, 542, 547, 547, 564, 564, 583, 583, 611, 611, 704, 704, 912, 912, 950, 950, 974, 974, 984, 984, 1012, 1012, 1023, 1023, 1084, 1084, 1244, 1244]}}, "density_of_states": {"bin_width_cm-1": 100, "percent_of_modes": [12, 25, 15, 5, 5, 12, 6, 0, 0, 10, 6, 4, 0]}, "mean_frequency_cm-1": 436, "mean_frequency_by_element_cm-1": {"U": 132, "P": 647, "O": 456}, "debye_temperature_of_the_mean_frequency_K": 836, "widest_gap_cm-1": 170, "branch_groups": [{"branches": 40, "range_cm-1": [0, 326], "kinetic_energy_percent": {"O": 62, "U": 30}}, {"branches": 4, "range_cm-1": [344, 374], "kinetic_energy_percent": {"O": 99}}, {"branches": 4, "range_cm-1": [416, 440], "kinetic_energy_percent": {"O": 97}}, {"branches": 6, "range_cm-1": [520, 554], "kinetic_energy_percent": {"O": 69, "P": 31}}, {"branches": 2, "range_cm-1": [560, 573], "kinetic_energy_percent": {"O": 68, "P": 31}}, {"branches": 6, "range_cm-1": [582, 739], "kinetic_energy_percent": {"O": 76, "P": 23}}, {"branches": 16, "range_cm-1": [909, 1245], "kinetic_energy_percent": {"O": 70, "P": 30}}], "zero_point_energy_meV_per_atom": 81.0, "vibrational_free_energy_meV_per_atom": {"50 K": 81, "100 K": 79, "200 K": 68, "298 K": 50, "600 K": -37, "1000 K": -206}, "vibrational_entropy_J_per_K_mol_atoms": {"50 K": 1.9, "100 K": 6.3, "200 K": 14.2, "298 K": 20.5, "600 K": 34.4, "1000 K": 46.1}, "isochoric_heat_capacity_J_per_K_mol_atoms": {"50 K": 3.9, "100 K": 8.8, "200 K": 14.2, "298 K": 17.4, "600 K": 22.0, "1000 K": 23.7}, "isochoric_specific_heat_at_298_K_J_per_g_K": 0.331, "mean_on_site_force_constant_N_per_m": {"U": 344, "P": 986, "O": 301}, "rms_displacement_along_one_axis_at_298_K_Å": {"U": 0.071, "P": 0.076, "O": 0.121}, "rms_displacement_along_one_axis_at_0_K_Å": {"U": 0.027, "P": 0.039, "O": 0.066}, "rms_displacement_by_axis_at_298_K_Å": {"U": {"a": 0.079, "b": 0.063, "c": 0.07}, "P": {"a": 0.087, "b": 0.07, "c": 0.069}, "O": {"a": 0.134, "b": 0.118, "c": 0.109}}}, "ground_state": {"method": "r²SCAN+U", "program": "dft", "energy_above_hull_meV_per_atom": 0, "magnetic_order": "antiferromagnetic"}, "notes_on_the_results": {"notes": ["The optical frequencies at Γ are without the shift of the longitudinal modes, which takes none above the highest.", "The zone's boundary is listed only where a wave doubles the cell. The softest mode there has 63% of its kinetic energy on U and 27% on O, and moves the atoms mostly along a. O moves furthest.", "The forces are those of its calculated antiferromagnetic order at 0 K."]}, "run_times": {"this_property": ["r²SCAN+U single point, 106 runs (spin-polarised): from 2.1 min (26 atoms, 64 k-points) to 19 min (52 atoms, 32 k-points) on 16 vCPUs, summing to 20 h.", "PBEsol+U single point, 2 runs (26 atoms, 24 k-points, spin-polarised): 80 s to 2.5 min each on 4 vCPUs (AMD EPYC).", "PBEsol+U single point (26 atoms, 96 k-points, spin-polarised): 91 s on 16 vCPUs (AMD EPYC).", "PBEsol+U search for the lowest filling of the orbitals (26 atoms, 8 k-points, spin-polarised, light settings): 2.3 min on 4 vCPUs (AMD EPYC).", "PBEsol+U relaxation (26 atoms, 24 k-points, spin-polarised, 8 steps): 1.8 min on 16 vCPUs (AMD EPYC).", "PBEsol+U single point with band energies, 3 runs (26 atoms, 96 k-points, spin-polarised): from 71 s (bands at 10 k-points) to 1.7 min (bands at 55 k-points) on 16 vCPUs (AMD EPYC), summing to 4.3 min.", "PBEsol+U DFPT permittivity and Born charges with their ground state (26 atoms, 24 k-points, 96-point k-mesh for the field's response in a reduced basis, spin-polarised): 5.0 min on 16 vCPUs (AMD EPYC).", "phonopy, phonon spectrum and thermal properties from given force constants (26 atoms): 5 s on 4 vCPUs (AMD EPYC).", "phonopy, phonon density of states from given force constants (26 atoms): 2 s on 4 vCPUs (AMD EPYC).", "phonopy, phonon dispersion from given force constants (26 atoms): 2 s on 4 vCPUs (AMD EPYC).", "Together these used 316 vCPU-hours."]}}